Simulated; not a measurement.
{"formula": "Na3BP2O8", "space_group": "C2/c", "property": "relaxed structure and formation energy", "method": {"name": "r²SCAN", "program": "dft", "known_error": "On oxides and halides in our tests, it missed measured formation enthalpies by 0.07 eV per atom and volumes by 1% on average. Its competing phases and elements may have used any of our builds. Put on one zero, their energies agreed within 0.13 meV per atom in nine of ten, but about one magnetic run in fifty ended in another state."}, "notes": ["A learned potential took the relaxation's first steps, and DFT finished it. No distortion of lower symmetry was looked for, except any that an order of spins or orbitals brings, so the crystal may be unstable against one.", "The hull is built from a list of measured and predicted phases of these elements, in the same method. Most of those were relaxed by a learned potential and then loosely by DFT, which in a few left the potential's cell as it was.", "A label such as Na1 counts that element's sites, in the structure's order.", "Our list of phases has no other structure of this formula, so none was compared.", "The gap in r²SCAN is typically 20 to 30% too narrow, by our tests."], "values": {"formation_energy_eV_per_atom": -2.474, "energy_above_hull_meV_per_atom": 0, "cohesive_energy_eV_per_atom": 5.25, "band_gap_eV": 6.04, "gap_is_direct": true, "least_direct_gap_eV": 6.04, "density_g_per_cm3": 2.74, "volume_Å3_per_atom": 11.69, "magnetic_order": "none", "dimensions_of_bonding": 3, "is_polar": false, "nearest_neighbours_Å": {"B–O": 1.46, "P–O": 1.5, "Na–O": 2.24}, "neighbours": {"Na1": "6 O (2 at 2.24, 2 at 2.43 and 2 at 2.45 Å) [2 more O at 3.15 Å]", "Na2": "8 O at 2.36 to 2.92 Å", "Na3": "5 O (4 at 2.29 to 2.41 and 1 at 2.88 Å) [2 more O at 3.37 to 3.47 Å]", "Na4": "7 O at 2.29 to 2.63 Å", "B": "4 O (2 at 1.46, 1 at 1.47 and 1 at 1.50 Å)", "P1 and P2": "4 O at 1.50 to 1.59 Å", "O1": "1 B at 1.46 Å, 1 P at 1.59 Å (B–O–P 133°) and 2 Na at 2.43 and 2.92 Å", "O2 and O4": "1 P at 1.51 Å and 3 Na at 2.24 to 2.47 Å", "O3": "1 P at 1.51 Å and 4 Na (1 at 2.30, 1 at 2.41 and 2 at 2.63 Å)", "O5": "1 P at 1.50 Å and 3 Na (1 at 2.29, 1 at 2.36 and 1 at 2.88 Å)", "O6": "1 B at 1.50 Å, 1 P at 1.59 Å (B–O–P 122°) and 2 Na at 2.45 and 2.60 Å", "O7 and O8": "1 B at 1.46 to 1.47 Å, 1 P at 1.58 Å (B–O–P 124 to 130°) and 1 Na at 2.45 to 2.56 Å"}, "shortest_distances_of_other_pairs_Å": {"Na–P": 2.99, "Na–Na": 3.14}, "lowest_mixture_of_other_formulas": [{"formula": "Na5B2P3O13", "space_group": "P2_1", "share_of_atoms": 0.821, "formation_energy_eV_per_atom": -2.479, "structure_is_from": "the Materials Project"}, {"formula": "NaPO3", "space_group": "P-1", "share_of_atoms": 0.179, "formation_energy_eV_per_atom": -2.407, "structure_is_from": "the Materials Project"}], "energy_above_that_mixture_meV_per_atom": -7}, "measured": ["Measured at an unlisted temperature: a = 12.567 Å, b = 10.290 Å, c = 10.210 Å and β = 92.49° (Xiong et al., Journal of Solid State Chemistry, 2006; COD 1511252). The relaxed volume is 0.7% smaller. In the measured cell, the relaxed fractional coordinates put every atom within 0.05 Å of its measured place.", "Measured: density 2.72 g/cm³ (monoclinic, X-ray density).", "Measured: volume 11.78 Å³/atom (diffraction)."], "structure": {"cell": {"a": 12.571, "b": 10.264, "c": 10.155, "beta": 92.29}, "sites": [["Na", "4e", 0, 0.0403, 0.25], ["Na", "4e", 0, 0.6491, 0.25], ["Na", "8f", 0.0877, 0.3854, 0.3808], ["Na", "8f", 0.2467, 0.391, 0.7317], ["B", "8f", 0.1343, 0.1104, 0.9988], ["P", "8f", 0.0857, 0.142, 0.5421], ["P", "8f", 0.16, 0.3708, 0.0614], ["O", "8f", 0.035, 0.1235, 0.9196], ["O", "8f", 0.0954, 0.1606, 0.3957], ["O", "8f", 0.0969, 0.4411, 0.1627], ["O", "8f", 0.1297, 0.401, 0.9198], ["O", "8f", 0.1316, 0.2502, 0.6249], ["O", "8f", 0.1349, 0.0059, 0.5881], ["O", "8f", 0.1514, 0.2196, 0.0901], ["O", "8f", 0.2193, 0.0953, 0.9056]], "relaxed_in": "r²SCAN", "before_relaxation": {"source": "a measured one from the Crystallography Open Database", "space_group": "C2/c", "cell": {"a": 12.567, "b": 10.29, "c": 10.21, "beta": 92.49}, "sites": [["Na", "4e", 0, 0.0428, 0.25], ["Na", "4e", 0, 0.6517, 0.25], ["Na", "8f", 0.0902, 0.3848, 0.381], ["Na", "8f", 0.247, 0.3898, 0.7323], ["B", "8f", 0.1335, 0.1118, 0.9981], ["P", "8f", 0.0865, 0.1408, 0.5427], ["P", "8f", 0.1604, 0.3707, 0.062], ["O", "8f", 0.0338, 0.1242, 0.9193], ["O", "8f", 0.0958, 0.1607, 0.3978], ["O", "8f", 0.0992, 0.4416, 0.1632], ["O", "8f", 0.1294, 0.4018, 0.9221], ["O", "8f", 0.1338, 0.2469, 0.6258], ["O", "8f", 0.1346, 0.0045, 0.5873], ["O", "8f", 0.1501, 0.2202, 0.0903], ["O", "8f", 0.2184, 0.0979, 0.9059]]}}, "notes_on_the_results": {"notes": ["Through its 5 to 8 O, each Na shares faces with 0 to 4 Na, edges with 1 to 3 Na, 0 to 1 B and 1 to 2 P, and corners with 2 to 5 Na, 0 to 4 B and 2 to 5 P. Through its 4 O, B shares an edge with 1 Na, and corners with 4 Na and 4 P. Through its 4 O, P1 shares edges with 3 Na, and corners with 4 Na and 2 B. Through its 4 O, P2 shares an edge with 1 Na, and corners with 7 Na and 2 B.", "The formation energy is relative to bcc Na, α-rhombohedral B, black P (measured enthalpies usually start from red P or else from white P, which lies higher) and O₂ molecules.", "The relaxed crystal is itself among the listed phases, one from the Materials Project, and the Materials Project or the COD lists a sample in its space group.", "No moments survive from a start with parallel spins.", "The band gap is direct, at Γ."]}, "run_times": {"relaxation_and_ground_state": ["The learned potential PET-MAD, first guess at the structure, which DFT may not use (56 atoms): 21 s on 4 vCPUs (AMD EPYC).", "r²SCAN single point, 2 runs (56 atoms): 17 s (18 k-points, spin-polarised) and 22 s (60 k-points) on 16 vCPUs (AMD EPYC).", "r²SCAN relaxation (56 atoms, 18 k-points, 5 steps): 17 s on 16 vCPUs (AMD EPYC).", "r²SCAN single point with band energies, 2 runs (56 atoms, 18 k-points): 13 s (bands at 5 k-points) and 34 s (bands at 58 k-points) on 16 vCPUs (AMD EPYC).", "Together these used 29 vCPU-minutes."]}}